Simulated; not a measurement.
{"formula": "RbAu(IO3)4", "space_group": "C2", "property": "lattice thermal conductivity", "of": {"temperature_K": 600}, "method": {"name": "the phonons' Boltzmann equation with three-phonon, four-phonon and isotope scattering, and wave-like tunnelling between branches, on forces from r²SCAN", "program": "The DFT code, phono3py 4.13 and FourPhonon 1.3, with our own scripts for the force constants", "known_error": "In our test of r²SCAN near 300 K on 7 crystals with such strongly damped phonons, it was typically a factor of 1.4 from the measured value, and mostly too low."}, "notes": ["The conductivity is a mean over directions, for the perfect lattice as it is at 0 K, whether or not that survives to this temperature.", "The force constants were fitted to the forces in 142 randomly displaced supercells, with Born charges found by perturbation theory with r²SCAN.", "The strongest bonds set the cubic forces' share, which says little of a loosely held atom.", "The carriers' medians are weighted by the heat that each mode carries, and that of the free path needn't be the product of the other two. These medians follow whichever modes still carry the heat, so more scattering can raise them.", "The carriers' speed along a direction is only its part that way, and the figures that name no direction are of the mean.", "Branches are counted from the lowest at each wavevector.", "The phonons' mesh has 378 wavevectors, and a listed mode's share of the heat is that of all its equivalent wavevectors together. The modes nearest Γ also stand for the longer waves that the mesh misses, so their shares, and those of the lowest frequencies, depend on the mesh. The four-phonon rates are sampled at random, so the lifetime and share of a mode that is scattered mostly that way can be far off.", "Tunnelling between branches is in the conductivity, and is left out of the shares of the heat and of the medians.", "An element's sites are numbered in the order in which the structure lists them.", "Wavevectors q are in the reciprocal axes of the conventional cell.", "The values leave out spin–orbit coupling.", "The remaining notes are on the crystal's structure and ground state.", "In our tests on compounds of Rh, Ir, Pd, Pt or Au with oxygen or a halogen, the gap in r²SCAN was typically 30 to 50% narrower than HSE06's, which may itself be too wide."], "caution": "Some of these results are doubtful; see the notes after them.", "structure": {"cell": {"a": 13.637, "b": 5.549, "c": 8.395, "beta": 108.8}, "sites": [["Rb", "2a", 0, 0.0008, 0], ["Au", "2b", 0, 0.1697, 0.5], ["I", "4c", 0.1544, 0.4753, 0.3453], ["I", "4c", 0.1782, 0.4261, 0.833], ["O", "4c", 0.0297, 0.5481, 0.1996], ["O", "4c", 0.1007, 0.1513, 0.7307], ["O", "4c", 0.1185, 0.1665, 0.409], ["O", "4c", 0.15, 0.6371, 0.5292], ["O", "4c", 0.199, 0.3009, 0.04], ["O", "4c", 0.2025, 0.8355, 0.1973]], "relaxed_in": "r²SCAN", "starting_structure": "a measured one from the Crystallography Open Database"}, "values": {"conductivity_W_per_m_K": 0.67, "conductivity_by_axis_W_per_m_K": {"a": 0.78, "b": 0.4, "c": 0.83}, "isotopically_pure_conductivity_W_per_m_K": 0.67, "conductivity_in_100_nm_grains_W_per_m_K": 0.64, "conductivity_by_axis_within_one_100_nm_grain_W_per_m_K": {"a": 0.74, "b": 0.38, "c": 0.8}, "frequency_below_which_heat_is_carried_in_100_nm_grains_cm-1": {"50%": 31, "90%": 237}, "percent_of_heat_by_the_lowest_three_branches_in_100_nm_grains": 73, "lattice_thermal_diffusivity_mm2_per_s": 0.29, "isochoric_heat_capacity_MJ_per_m3_K": 2.3, "heat_carriers": {"median_free_path_nm": 5.6, "median_speed_km_per_s": 1.6, "median_lifetime_ps": 3.3, "percent_of_heat_capacity_that_carries_half_the_heat": 0.69}, "heat_carriers_along_the_best_direction": {"median_speed_km_per_s": 1.2, "median_lifetime_ps": 2.6, "percent_of_heat_capacity_that_carries_half_the_heat": 0.55}, "heat_carriers_along_the_worst_direction": {"median_speed_km_per_s": 1.0, "median_lifetime_ps": 4.2, "percent_of_heat_capacity_that_carries_half_the_heat": 0.27}, "frequency_below_which_heat_is_carried_cm-1": {"50%": 29, "90%": 184}, "percent_of_heat_by_frequency_cm-1": {"0 to 50": 75, "50 to 100": 9, "100 to 150": 4, "150 to 200": 1, "200 to 250": 2, "250 to 300": 2, "300 to 350": 2, "over 350": 4}, "percent_of_heat_by_branch": {"1": 25, "2": 25, "3": 25, "4": 2, "5": 1, "6": 1, "7 to 54": 20}, "modes_that_carry_the_most_heat": [{"branch": 3, "at": "q = (0, 1/9, 0)", "equivalent_wavevectors": 2, "frequency_cm-1": 15, "speed_km_per_s": 2.1, "lifetime_ps": 17, "percent_of_heat": 3.0}, {"branch": 3, "at": "q = (0, 0, 1/7)", "equivalent_wavevectors": 2, "frequency_cm-1": 19, "speed_km_per_s": 2.9, "lifetime_ps": 9.2, "percent_of_heat": 2.5}, {"branch": 3, "at": "q = (0, 1/9, 1/7)", "equivalent_wavevectors": 4, "frequency_cm-1": 25, "speed_km_per_s": 2.7, "lifetime_ps": 4.8, "percent_of_heat": 2.2}, {"branch": 3, "at": "q = (1/3, 1/9, −1/7)", "equivalent_wavevectors": 4, "frequency_cm-1": 31, "speed_km_per_s": 2.6, "lifetime_ps": 4.2, "percent_of_heat": 2.1}, {"branch": 2, "at": "q = (0, 1/9, 1/7)", "equivalent_wavevectors": 4, "frequency_cm-1": 16, "speed_km_per_s": 1.9, "lifetime_ps": 9.1, "percent_of_heat": 2.1}, {"branch": 3, "at": "q = (1/3, 0, −1/7)", "equivalent_wavevectors": 2, "frequency_cm-1": 26, "speed_km_per_s": 2.9, "lifetime_ps": 5.2, "percent_of_heat": 2.0}, {"branch": 3, "at": "q = (1/3, 0, 0)", "equivalent_wavevectors": 2, "frequency_cm-1": 25, "speed_km_per_s": 2.9, "lifetime_ps": 4.8, "percent_of_heat": 2.0}, {"branch": 2, "at": "q = (1/3, 0, 0)", "equivalent_wavevectors": 2, "frequency_cm-1": 19, "speed_km_per_s": 2.0, "lifetime_ps": 11, "percent_of_heat": 1.9}], "heat_capacity_weighted_anharmonic_linewidth_percent_of_frequency": 7.8, "that_linewidth_without_four_phonon_scattering_percent": 4.4, "cubic_forces_at_classical_thermal_displacements_percent_of_harmonic": 23, "four_phonon_percent_of_heat_carrying_phonons_scattering": 22, "tunnelling_percent_of_conductivity": 52}, "ground_state": {"method": "r²SCAN", "program": "dft", "energy_above_hull_meV_per_atom": 0, "magnetic_order": "none"}, "notes_on_the_results": {"notes": ["The conductivity would be 21% higher without four-phonon scattering, and unchanged in the relaxation-time approximation.", "Our own correction for the longest sound waves, which phono3py's mesh samples poorly, gives 8% of the conductivity.", "The grains' walls are taken to scatter every phonon. The conductivity in grains includes 0.35 W/(m K) of tunnelling, which was calculated again with the walls' scattering added to the modes' widths. The values by axis within one grain include tunnelling.", "Tunnelling isn't calculated again for the mean values without four-phonon scattering and with one isotope of each element, but is held at 0.35 W/(m K).", "By the fitted force constants, the lowest optical mode at Γ is 60 cm⁻¹, with 52% of its kinetic energy on I (39% on I1 and 13% on I2) and 41% on O (18% on O1); and the lowest mode of the waves that double the cell, at q = (1/2, 1/2, 1/2), is 30 cm⁻¹, with 42% of its kinetic energy on I (27% on I2 and 15% on I1), 28% on Au, 19% on O and 11% on Rb. Under 40 cm⁻¹ the fit can be off by tens of cm⁻¹, and can hide a weak instability. A mode can be low because its atoms are heavy, so these shares needn't show which atom is held most loosely.", "At 600 K its phonons are strongly damped. Heat then also shifts their frequencies, which is left out, and can change the value by a third or more.", "A separate calculation of its harmonic spectrum, by frozen waves, found no imaginary mode at its own wavevectors."]}, "run_times": {"this_property": ["Drawing of randomly displaced supercells: 3 s on 4 vCPUs (AMD EPYC).", "r²SCAN single point, 136 runs: from 9 s (72 atoms, 4 k-points) to 26 s (90 atoms, 6 k-points) on 16 vCPUs, summing to 32 min.", "r²SCAN single point, 10 runs (54 atoms): from 17 s (3 k-points) to 24 s (4 k-points) on 4 vCPUs (AMD EPYC), summing to 3.6 min.", "r²SCAN DFPT permittivity and Born charges with their ground state (18 atoms, 50 k-points, further k-points of its own for the field's response): 20 s on 16 vCPUs (AMD EPYC).", "phono3py and FourPhonon, phonon Boltzmann transport with three-phonon scattering and randomly sampled four-phonon processes, after a fit of force constants to given forces (18 atoms, 378 three-phonon q-points): 12 min on 16 vCPUs (AMD EPYC).", "Together these used 12 vCPU-hours."]}}